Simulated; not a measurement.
{"formula": "La5Ni2Ga", "space_group": "I4/mcm", "property": "optical response and colour of a metal", "method": {"name": "r²SCAN", "program": "dft", "known_error": "In our tests on 21 metals, its reflectance near 633 nm missed the measured one by 4 percentage points in the median, but by 19 to 28 in copper, TiN and AuAl₂, and in an earlier test by 38 in VN."}, "notes": ["The spectrum is that of independent particles, without local fields or spin–orbit coupling. The free electrons' damping isn't calculated, but taken as 0.1 eV. The transitions between bands are smeared by 0.1 eV, and their lifetimes, which would smooth peaks and dips, are left out.", "A reflectance is a flat surface's at normal incidence, and the colour is that of its mirror reflection in daylight. They and ε are means over polarisations. The film is free-standing and has that mean ε, and the sunlight is AM1.5G. The sphere is far smaller than the wavelength, and a value for a range is a mean over photon energy.", "r²SCAN misplaces the f levels of La, so the transitions from or to them are unreliable.", "The lowest plasmon is taken as the first energy at which ε₁ rises through zero with an ε₂ under 2, or under 5 if that zero is sharp. The strongest peak of energy loss can lie far higher. Over 8 eV ε₁ often grazes zero, so the plasmon can be many eV wide, and another zero could have counted. Its energy hasn't been tested against measurement."], "structure": {"cell": {"a": 8.001, "c": 13.423}, "sites": [["La", "4c", 0, 0, 0], ["La", "16l", 0.1605, 0.6605, 0.1403], ["Ni", "8h", 0.3789, 0.8789, 0], ["Ga", "4a", 0, 0, 0.25]], "relaxed_in": "r²SCAN", "starting_structure": "a calculated one from the Alexandria database"}, "values": {"unscreened_plasma_energy_of_free_electrons_eV": 2.1, "least_unscreened_plasma_energy_over_polarisations_eV": 2.01, "polarisation_of_plasmon_and_onset": "none, as they are those of the mean ε", "lowest_plasmon_eV": 11.1, "interband_onset_eV": null, "reflectance_percent": {"450 nm": 61, "550 nm": 63, "633 nm": 63, "650 nm": 64}, "permittivity_at_633_nm": {"ε1": -8.0, "ε2": 21}, "interband_ε2": {"0.5 eV": 103, "0.75 eV": 74, "1 eV": 54, "1.25 eV": 38, "1.5 eV": 32, "2 eV": 21, "3 eV": 10, "5 eV": 4.8}, "plasmonic_quality_−ε1/ε2_at_633_nm": 0.37, "colour_CIELAB": {"L*": 83, "a*": -1, "b*": 1, "C*": 2}, "sunlight_absorbed_by_an_opaque_piece_percent": 34, "daylight_through_a_10_nm_film_percent": 21, "width_of_hyperbolic_range_eV": 0.0, "absorption_of_a_small_sphere_in_water_um2_per_um3": {"400 to 700 nm": 17, "700 to 1350 nm": 4.0}, "mean_interband_ε2_from_800_to_2500_nm": 57}, "ground_state": {"method": "r²SCAN", "program": "dft", "energy_above_hull_meV_per_atom": 19, "magnetic_order": "none"}, "notes_on_the_results": {"notes": ["The free electrons' plasma energy is 2.10 eV (2.1 across c and 2.0 along c). With the transitions between bands, the lowest plasmon lies at 11.10 eV, where the mean ε₁ rises through zero and ε₂, with the free electrons' part, is 0.69.", "The mean ε₂ of the transitions between bands is already over 1 at 0.3 eV, the lowest energy that is looked at, so no onset is given. A clear window, in which it stays under 1 just above the plasmon, is looked for only where the plasmon lies under 5 eV.", "The absorption of a small sphere of it in water has no strong, clear peak between 0.5 and 5 eV, but rises to 105 μm² per μm³ by 5 eV. The sphere's plasmon needs ε₁ near −3.5 and a small ε₂.", "From 0.32 eV to 1.06 eV, ε₁ is negative for one polarisation and positive for another. But to count as hyperbolic it has to be larger in size than ε₂ in both, and no such range is 0.05 eV wide. Within that stretch it comes nearest at 0.63 eV, where ε is −9.1 + 93i across c and 8.7 + 83i along c."]}, "run_times": {"this_property": ["r²SCAN single point with independent-particle optics (16 atoms, 144 k-points, 36-point k-mesh for the optics, 363 bands, k·p interpolation between the k-points): 4.9 min on 4 vCPUs (AMD EPYC)."]}}